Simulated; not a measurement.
{"formula": "Ca2Al2O5", "space_group": "Ima2", "property": "vacancy", "of": {"defect": "Ca vacancy", "charge": 0}, "method": {"name": "r²SCAN supercell, relaxed in a fixed cell", "program": "dft", "known_error": "In 25 pure metals the vacancy's energy was 0.3 eV from the measured one on average and up to 1.1 eV off, and five vacancies other than O's in compounds with a gap were 0.2 to 1.1 eV too low; no alloy or metallic compound was checked, and of magnetic compounds only two oxides, whose O vacancies were 0.3 and 0.9 eV too high."}, "notes": ["It is in a supercell of 90 atoms that repeats every 11.0 Å.", "In the compound the chemical potential of Ca is at most its element's, and wherever it is lower, the vacancy costs less by as much.", "Only the neutral defect was calculated, though in a crystal with a gap a charged one may cost less.", "The remaining notes are on the crystal's structure and ground state.", "The measured crystal that matches it was made under high pressure, and may be only metastable at normal pressure.", "The gap in r²SCAN is typically 20 to 30% too narrow, by our tests."], "caution": "Some of these results are doubtful; see the notes after them.", "values": {"formation_energy_with_its_atom_put_in_its_element_eV": 8.65, "the_same_with_no_atom_moved_eV": 10.07, "element_as": "fcc Ca (space group Fm-3m)", "change_of_net_moment_muB": null}, "structure": {"cell": {"a": 14.374, "b": 5.404, "c": 5.228}, "sites": [["Ca", "8c", 0.1074, 0.0245, 0], ["Al", "4a", 0, 0, 0.4936], ["Al", "4b", 0.25, 0.5744, 0.0427], ["O", "4b", 0.25, 0.6365, 0.3791], ["O", "8c", 0.0104, 0.7477, 0.2447], ["O", "8c", 0.1412, 0.0562, 0.4792]], "relaxed_in": "r²SCAN", "starting_structure": "a measured one from the Crystallography Open Database"}, "ground_state": {"method": "r²SCAN", "program": "dft", "energy_above_hull_meV_per_atom": 0, "magnetic_order": "none"}, "notes_on_the_results": {"notes": ["Relaxing moves the nearest atoms: 8 O by 0.01 to 0.24 Å outwards.", "It has no moment. A state with 1.5 μB lies 0.09 eV lower in this cell. It was set aside, since it lies higher once each has its estimated correction for band filling. That estimate is rough for such a vacancy, so its moment is unsure. The crystal's gap in r²SCAN is 4.34 eV, and the vacancy leaves 2.0 holes in the valence band or near it. Electrons or holes crowd the band of so small a cell, and an estimate of that, 0.56 eV, has been taken off the energy. Even so, the vacancy's energy can lie 0.5 eV from a lone one's.", "Many real oxides, nitrides and halides trap a hole on one or two anions beside a cation's vacancy, and a functional without exact exchange tends to spread it. So such a vacancy's empty levels may lie much deeper in the gap, and nothing here shows that it is a shallow acceptor.", "A learned potential (PET-OMat) gave DFT its first guess, and found no other low minimum by pushing the atoms around this vacancy. Four further starting structures for DFT had a new bond between two of the vacancy's anions. Those gave no clearly lower form. Also relaxed: the same site from a starting structure with bonded anions, 1.72 eV higher (its largest move is O's 1.23 Å and its shortest new contact is O–O at 1.52 Å); the same site from a starting structure with bonded anions, 2.12 eV higher (its largest move is O's 1.77 Å and its shortest new contact is O–O at 1.48 Å)."]}, "run_times": {"this_property": ["The learned potential PET-OMat, relaxations of a supercell with a vacancy (89 atoms, 1 defect position): 36 s on 16 vCPUs (Intel Xeon).", "r²SCAN relaxation in a fixed cell, 9 runs (8 k-points): from 43 s (90 atoms, 5 steps) to 80 s (89 atoms, 12 steps) on 16 vCPUs (AMD EPYC), summing to 9.2 min.", "r²SCAN single point, 12 runs (89 atoms): from 29 s (8 k-points) to 62 s (8 k-points, spin-polarised) on 16 vCPUs (AMD EPYC), summing to 9.3 min.", "r²SCAN single point, 2 runs (18 atoms): 7 s (40 k-points) and 13 s (80 k-points) on 4 vCPUs.", "Together these used 5.1 vCPU-hours.", "Its runs, timed or not, include those on the perfect crystal, but not any shared ones behind its element's energy."]}}